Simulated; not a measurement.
{"material": "amorphous Ti₅₃Si₄₇ oxide", "family": "optical oxide films and glasses", "design": {"base": "Ti", "second": "Si", "second_percent": 47, "third": null, "third_percent": 0, "fourth": null, "fourth_percent": 0}, "nominal_atomic_percent": {"O": 66.67, "Si": 15.67, "Ti": 17.67}, "method": "One cell of this glass, which learned potentials quenched from the melt and DFT then relaxed. One cell's values scatter about the glass's. Springs kept the hot anions from pairing. So fast a quench leaves more disorder than a real glass has, and the composition may really crystallise or unmix. VASP then calculated the cells in r²SCAN+rVV10 at one k-point, without spin. A cell counts as relaxed if no force is over 0.15 eV/Å. A learned potential proposes how the ions follow a strain or a field, and directions in which it slides are pinned. That can leave one cell's modulus a fifth too high. The moduli are Voigt's averages, an upper bound. Neighbours are counted within 1.32 times the cation's usual distance to its three nearest anions, and their means are over the cations. The mean bond length averages each kind of bond's median. The formation energy is from the elements' crystals and molecules, whose runs had their own cutoff and k-meshes, with no correction. The electrons' responses are plain r²SCAN's. The spectrum is of independent electrons on a finer mesh, with the empty bands raised by HSE06's shift. Tauc's line is fitted where α is 30,000 to 200,000 per cm, and no gap is given where it ends well below the cells' lowest transitions. The index is at 633 nm, from ε∞ in a finite field, with that spectrum's dispersion.", "check_against_measurements": {"summary": "Against measurements on dense films and bulk glasses of oxides and oxynitrides, this method's mean error, and its root-mean-square error in a change, were: density 1% low and 5% (45 cases); Young's modulus 18% low and 21% (29 cases); index 1% high and 3% (34 cases); dielectric constant κ 3% low and 37% (76 cases); Tauc gap 13% low and 23% (31 cases, and 1 with no value). Over amorphous materials of all sorts, they were 1% high and 2% for 50 bond lengths, and 1% high and 13% for 53 coordination numbers. No formation energy or thermal conductivity was compared.", "properties": {"density": {"bar": "met", "least_change_taken_as_resolved": "12%"}, "Young's modulus": {"bar": "missed, with an error in a change of 21% (23% among films), against a bar of 11% and 64% for predicting no change", "least_change_taken_as_resolved": "26%"}, "refractive index": {"bar": "missed, with an error in a change of 4.1% among films, against a bar of 3.5% and 19% for predicting no change", "least_change_taken_as_resolved": "7%"}, "dielectric constant κ": {"bar": "missed, with an error in a change of 37% (45% among films), against a bar of 15% and 90% for predicting no change", "least_change_taken_as_resolved": "57%"}, "Tauc gap": {"bar": "missed, with an error in a change of 23%, against a bar of 9% and 39% for predicting no change", "least_change_taken_as_resolved": "26%"}, "mean bond length": {"bar": "missed, with an error in a change of 2.7% among films, against a bar of 2% and 22% for predicting no change", "least_change_taken_as_resolved": "4%"}, "mean coordination number": {"bar": "missed, with an error in a change of 13% (15% among films), against a bar of 10% and 69% for predicting no change", "least_change_taken_as_resolved": "17%"}}}, "atoms_in_the_cell": {"O": 68, "Si": 16, "Ti": 18}, "density_g_per_cm3": 2.857, "youngs_modulus_gpa": 78.769, "mean_coordination": 4.471, "mean_bond_length_angstrom": 1.758, "formation_energy_ev_per_atom": -3.121, "static_dielectric_constant": 8.86, "refractive_index": 1.852, "tauc_gap_ev": 4.615, "bulk_modulus_gpa": 55.269, "shear_modulus_gpa": 31.197, "electronic_dielectric_constant": 3.301, "hse06_gap_between_levels_at_gamma_ev": 4.142, "failures": [], "structure_from_the_learned_potential": {"cubic_cell_side_angstrom": 11.155, "positions_angstrom": {"O": [[0.569, 5.087, 3.798], [2.576, 5.742, 8.84], [6.281, 2.143, 1.05], [3.57, 1.755, 2.216], [3.925, 5.099, 1.862], [4.28, 3.679, 10.434], [6.258, 8.373, 5.904], [8.466, 0.181, 1.855], [1.7, 2.536, 4.121], [1.06, 5.55, 6.697], [3.044, 4.759, 5.048], [9.633, 6.481, 2.881], [4.479, 7.6, 7.88], [6.947, 0.164, 10.225], [8.634, 2.734, 0.38], [9.112, 7.504, 0.152], [4.365, 8.223, 1.7], [1.77, 4.317, 0.074], [6.463, 8.758, 3.222], [7.275, 2.365, 4.149], [2.18, 10.995, 8.023], [0.126, 4.149, 9.105], [9.553, 9.488, 6.708], [8.958, 10.954, 4.392], [10.943, 1.511, 8.478], [10.356, 4.807, 0.332], [7.142, 7.036, 9.348], [10.649, 7.002, 5.264], [0.689, 3.122, 6.633], [8.28, 3.283, 8.27], [2.669, 2.844, 8.318], [7.833, 0.449, 7.293], [5.295, 10.674, 1.776], [4.639, 0.722, 7.904], [5.417, 4.207, 4.042], [6.047, 2.326, 8.878], [1.01, 11.073, 10.283], [3.964, 0.995, 10.581], [10.25, 7.174, 7.868], [7.651, 4.945, 2.248], [2.695, 6.877, 0.031], [0.487, 8.872, 3.775], [2.264, 10.908, 3.728], [9.7, 2.052, 3.337], [7.525, 6.624, 4.404], [9.577, 0.446, 10.495], [2.706, 8.964, 9.58], [1.859, 9.49, 1.621], [4.077, 9.752, 6.457], [11.011, 11.076, 2.551], [4.826, 6.259, 10.237], [8.927, 9.172, 9.182], [9.766, 4.897, 6.843], [6.287, 3.163, 6.367], [6.911, 4.792, 10.728], [0.321, 9.292, 8.518], [2.73, 0.974, 6.036], [4.762, 1.711, 4.68], [8.964, 4.393, 4.406], [6.074, 9.64, 8.207], [6.117, 4.901, 8.243], [2.359, 6.966, 3.292], [0.538, 7.161, 1.588], [0.187, 2.313, 10.978], [4.92, 6.9, 4.262], [9.285, 2.297, 5.954], [11.129, 0.412, 6.058], [6.684, 8.818, 0.544]], "Si": [[9.563, 0.449, 3.014], [1.565, 10.008, 9.209], [6.307, 7.692, 4.433], [5.867, 2.858, 4.815], [5.709, 9.107, 1.812], [10.999, 1.029, 10.072], [8.396, 5.614, 3.519], [10.707, 6.228, 6.641], [3.525, 11.134, 7.036], [10.021, 8.767, 8.076], [1.108, 10.107, 2.933], [6.24, 5.739, 9.616], [6.701, 3.438, 7.889], [0.302, 3.896, 10.767], [8.802, 2.794, 4.455], [5.257, 8.788, 7.099]], "Ti": [[7.272, 3.718, 0.939], [6.497, 0.25, 8.476], [9.268, 0.009, 6.142], [10.17, 6.436, 1.101], [3.044, 1.373, 3.957], [4.079, 5.429, 3.716], [7.841, 8.334, 10.371], [3.44, 7.256, 9.361], [1.663, 4.389, 8.093], [9.888, 3.264, 7.496], [4.163, 2.276, 9.351], [1.376, 4.118, 4.969], [8.105, 0.973, 0.271], [3.417, 5.081, 0.171], [1.097, 1.317, 6.989], [0.435, 7.032, 3.63], [2.584, 7.824, 1.657], [4.746, 1.084, 1.097]]}}, "structure_relaxed_by_dft": {"cubic_cell_side_angstrom": 11.172, "positions_angstrom": {"O": [[0.592, 5.086, 3.79], [2.58, 5.743, 8.867], [6.273, 2.144, 1.048], [3.567, 1.765, 2.211], [3.945, 5.102, 1.863], [4.276, 3.68, 10.448], [6.262, 8.366, 5.924], [8.477, 0.193, 1.852], [1.709, 2.526, 4.141], [1.068, 5.566, 6.71], [3.047, 4.762, 5.07], [9.657, 6.479, 2.89], [4.503, 7.602, 7.924], [6.938, 0.173, 10.246], [8.627, 2.749, 0.386], [9.142, 7.549, 0.169], [4.375, 8.232, 1.706], [1.762, 4.34, 0.086], [6.458, 8.774, 3.242], [7.287, 2.374, 4.158], [2.192, 11.021, 8.048], [0.15, 4.154, 9.11], [9.573, 9.52, 6.715], [8.969, 10.988, 4.404], [10.969, 1.522, 8.483], [10.356, 4.83, 0.305], [7.153, 7.062, 9.4], [10.652, 6.992, 5.26], [0.698, 3.131, 6.641], [8.297, 3.293, 8.273], [2.672, 2.83, 8.317], [7.864, 0.475, 7.323], [5.295, 10.695, 1.782], [4.658, 0.719, 7.911], [5.414, 4.21, 4.046], [6.052, 2.343, 8.892], [0.998, 11.1, 10.298], [3.974, 0.986, 10.583], [10.278, 7.197, 7.871], [7.668, 4.955, 2.245], [2.705, 6.881, 0.032], [0.502, 8.862, 3.767], [2.268, 10.919, 3.721], [9.72, 2.058, 3.335], [7.53, 6.631, 4.404], [9.576, 0.472, 10.496], [2.704, 8.983, 9.609], [1.858, 9.491, 1.612], [4.08, 9.748, 6.488], [11.018, 11.072, 2.562], [4.821, 6.252, 10.255], [8.946, 9.187, 9.194], [9.795, 4.899, 6.855], [6.29, 3.177, 6.378], [6.915, 4.793, 10.746], [0.324, 9.323, 8.521], [2.741, 0.95, 6.041], [4.767, 1.715, 4.689], [8.976, 4.399, 4.412], [6.101, 9.661, 8.213], [6.13, 4.92, 8.259], [2.371, 6.956, 3.284], [0.541, 7.148, 1.585], [0.175, 2.328, 10.992], [4.921, 6.902, 4.264], [9.309, 2.303, 5.958], [11.147, 0.424, 6.059], [6.699, 8.839, 0.561]], "Si": [[9.574, 0.453, 3.018], [1.565, 10.032, 9.228], [6.31, 7.698, 4.447], [5.877, 2.864, 4.826], [5.716, 9.124, 1.824], [11.007, 1.045, 10.079], [8.407, 5.619, 3.524], [10.728, 6.235, 6.65], [3.534, 11.139, 7.057], [10.04, 8.791, 8.082], [1.109, 10.11, 2.928], [6.251, 5.755, 9.64], [6.714, 3.452, 7.9], [0.3, 3.912, 10.773], [8.82, 2.797, 4.46], [5.27, 8.79, 7.127]], "Ti": [[7.261, 3.718, 0.947], [6.515, 0.257, 8.489], [9.283, 0.024, 6.154], [10.179, 6.448, 1.103], [3.056, 1.366, 3.955], [4.078, 5.434, 3.721], [7.861, 8.371, 10.403], [3.435, 7.27, 9.389], [1.686, 4.395, 8.089], [9.911, 3.261, 7.505], [4.167, 2.277, 9.359], [1.387, 4.115, 4.973], [8.106, 0.981, 0.268], [3.423, 5.079, 0.176], [1.111, 1.325, 6.982], [0.429, 7.026, 3.633], [2.594, 7.825, 1.661], [4.74, 1.082, 1.09]]}}, "run_times": ["melt and quench on the learned potential PET-MAD-S 1.6 (with VASP's single points, to correct its pressure), 6 runs (102 atoms): 5,909 to 7,497 s each on 4 vCPUs (AMD EPYC).", "r²SCAN+rVV10 relaxation in VASP, 6 runs (102 atoms): 333 to 2,712 s each on 16 vCPUs (AMD EPYC, Intel Xeon).", "r²SCAN response to a field in VASP, 4 runs (102 atoms): 1,296 to 2,473 s each on 16 vCPUs (AMD EPYC, Intel Xeon).", "r²SCAN response to a field in VASP (again, by damped steps, as the Born charges had missed their sum rule) (102 atoms): 3,188 s on 16 vCPUs (AMD EPYC).", "r²SCAN+rVV10 force constants in VASP, 4 runs (102 atoms): 652 to 913 s each on 16 vCPUs (AMD EPYC, Intel Xeon).", "r²SCAN+rVV10 elastic constants in VASP, 6 runs (102 atoms): 857 to 2,068 s each on 16 vCPUs (AMD EPYC, Intel Xeon).", "HSE06 levels in VASP, 4 runs (102 atoms): 180 to 314 s each on 16 vCPUs (AMD EPYC, Intel Xeon).", "r²SCAN optical spectrum in VASP, 4 runs (102 atoms): 547 to 611 s each on 16 vCPUs (AMD EPYC, Intel Xeon)."]}